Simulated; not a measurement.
{"formula": "PtSi3As2", "space_group": "P1", "property": "point defect", "of": {"defect": "Pt vacancy", "site": ["Pt", "1a", 0, 0, 0]}, "method": {"name": "HSE06 supercell at one k-point, with the atoms held where r²SCAN left them after a search in PBEsol, and corrected for its size", "program": "VASP 6.6.1, with our DFT code for the band gap and the permittivities, our DFT code for the step to the valence-band top, and pydefect 0.10.1 for the correction", "known_error": "This sort of defect wasn't checked systematically, but donors' levels deeper than 0.1 eV were 0.3 eV from measured ones on average, and anion vacancies' 0.5 eV. Any check of this hybrid's levels against measurement, here or in the notes, used r²SCAN's step from the supercell's highest filled level to the valence-band top. None was repeated with the hybrid's own step, which is used here. That step is calculated in our DFT code, and is taken to be the same in VASP."}, "values": {"host_band_gap_eV": 0.76, "stable_charges": [0, -1], "transition_levels": [{"charges": "0/-1", "above_valence_band_eV": 0.53, "below_conduction_band_eV": 0.23}]}, "structure": {"cell": {"a": 4.981, "b": 5.672, "c": 8.334, "alpha": 91.86, "beta": 93.25, "gamma": 108.06}, "sites": [["Pt", "1a", 0, 0, 0], ["Pt", "1a", 0.1417, 0.277, 0.428], ["Si", "1a", 0.1945, 0.7468, 0.8361], ["Si", "1a", 0.3239, 0.0518, 0.2341], ["Si", "1a", 0.4845, 0.312, 0.6563], ["Si", "1a", 0.7251, 0.6182, 0.102], ["Si", "1a", 0.8125, 0.2491, 0.1872], ["Si", "1a", 0.8188, 0.9044, 0.5021], ["As", "1a", 0.3373, 0.4081, 0.9124], ["As", "1a", 0.4394, 0.6853, 0.3144], ["As", "1a", 0.6402, 0.9866, 0.7515], ["As", "1a", 0.9402, 0.5613, 0.5942]], "relaxed_in": "r²SCAN", "starting_structure": "a calculated one from the Alexandria database"}, "ground_state": {"method": "r²SCAN", "program": "our DFT code", "energy_above_hull_meV_per_atom": 0, "magnetic_order": "none"}, "notes_on_the_results": {"notes": ["Charges from +2 to −2 were calculated, in a supercell of 48 atoms whose images lie 10.0 Å apart. There, at one mean-value k-point, away from Γ, VASP relaxed 16 defect structures with PBEsol, and then, with r²SCAN, the best at each charge that the defect held. A relaxation stops, often at its first step in the second functional, once it is predicted to gain under 4 meV more in the first or 8 meV in the second, and that gain is counted. One that runs out of steps may have up to 50 meV left. The size correction (after Kumagai and Oba) uses a static permittivity of 19 to 22 by axis. Of two sites it is on the one that is lowest at a charge of 0, by 0.34 eV in PBEsol. Its other charges were started only there, and on another site its levels may differ.", "VASP then ran HSE06 on five of the defect's structures and on the perfect cell, with the atoms held. Those are the states that were stable in r²SCAN or might become so, and the hybrid hasn't tested any other charge. The valence-band top is the perfect cell's highest level, moved by HSE06's own step from its k-point to the true top, and the gap of 0.8 eV is HSE06's by our DFT code. These values leave out spin–orbit coupling, which hardly changes the ground state's gap. The step from the perfect cell's highest filled level to the valence-band top is 0.46 eV, by two HSE06 runs in our DFT code on r²SCAN's structures: the perfect supercell at its one k-point, and the crystal's own cell on a k-mesh. Having only one k-point shifts that level, usually downwards through the exact exchange, and counting the step from it cancels that error.", "As the Fermi level rises through the gap, the defect's charge goes from 0 to −1. (0/−1) lies 0.53 eV above the valence-band top and 0.23 eV below the conduction-band bottom. No positive state was found to be stable in the gap (though the crossing (+2/0) lies only 0.11 eV inside the valence band).", "Counting from the valence-band top, the study from r²SCAN's energies, in the same gap, has (0/−1) at 0.51 eV.", "At a charge of 0, its 4 nearest Si (at first 2.39 to 2.48 Å away) move by up to 0.5 Å outwards and 0.3 Å inwards, and its 2 nearest As (at first 2.56 to 2.64 Å away) move about 0.1 Å inwards, and 3 atoms have between them formed 2 Si–Si bonds of 2.57 Å. At a charge of −1, with one unpaired electron and 44% of the atoms' spin on one Si, its 4 nearest Si (at first 2.39 to 2.48 Å away) move by up to 0.2 Å outwards and 0.3 Å inwards, and its 2 nearest As (at first 2.56 to 2.64 Å away) move about 0.1 Å inwards, and 3 atoms have between them formed 2 Si–Si bonds of 2.58 Å.", "The remaining notes are on the crystal's structure and ground state.", "At its size, the gap in r²SCAN is typically 20 to 40% too narrow, by our tests, and can be under half the real one."]}, "run_times": {"this_property": ["Our DFT code, r²SCAN single point (12 atoms, 48 k-points): 9 s on 4 vCPUs (AMD EPYC).", "Our DFT code, HSE06 single point with band energies (12 atoms, 80 k-points, bands at 9 k-points): 7.0 min on 16 vCPUs (Intel Xeon).", "Our DFT code, r²SCAN single point with band energies (12 atoms, 90 k-points, bands at 4 k-points): 41 s on 4 vCPUs (Intel Xeon).", "Our DFT code, r²SCAN DFPT Γ-point phonons, permittivity and Born charges with their ground state (12 atoms, 120 k-points, further k-points of its own for the field's response): 4.0 min on 16 vCPUs (AMD EPYC).", "pydefect, finite-size charge corrections, 20 runs: 2 to 3 s each on 4 vCPUs (AMD EPYC), summing to 43 s.", "Our DFT code, HSE06 single point of the perfect supercell for the step to the valence-band top (48 atoms, 1 k-point): 14 s on 16 vCPUs (Intel Xeon).", "Our DFT code, HSE06 single point with band edges for the step to the valence-band top (12 atoms, 90 k-points): 23 s on 16 vCPUs (Intel Xeon).", "Its runs, timed or not, include those on the perfect crystal, and the semilocal search for the defect's structures."]}}